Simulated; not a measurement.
{"formula": "Ac2MgNbO6", "space_group": "P2_1/c", "property": "relaxed structure and formation energy", "method": {"name": "r²SCAN", "program": "dft", "known_error": "On oxides and halides in our tests, it missed measured formation enthalpies by 0.07 eV per atom and volumes by 1% on average."}, "notes": ["A learned potential took the relaxation's first steps, and DFT finished it. No distortion of lower symmetry was looked for, except any that an order of spins or orbitals brings, so the crystal may be unstable against one.", "The values with spin–orbit coupling rest on a further run, with no atom moved and the spins started along c. All the others leave it out.", "The hull is built from a list of measured and predicted phases of these elements, in the same method. Most of those were relaxed by a learned potential and then loosely by DFT, which in a few left the potential's cell as it was.", "In our tests the cohesive energies of 22 transition metals missed by 0.4 eV per atom on average, and a compound carries its elements' errors in proportion.", "A label such as O1 counts that element's sites, in the structure's order.", "Through its 6 O, Mg shares faces with 2 Ac, edges with 6 Ac, and corners with 6 Nb. Through its 9 O, Ac shares faces with 1 Mg and 1 Nb, edges with 3 Mg, 6 Ac and 3 Nb, and corners with 6 Ac. Through its 6 O, Nb shares faces with 2 Ac, edges with 6 Ac, and corners with 6 Mg.", "The formation energy is relative to hcp Mg, fcc Ac, bcc Nb and O₂ molecules.", "Our list of phases has no other structure of this formula, so none was compared.", "Actinium has no stable isotope, so this crystal is radioactive.", "r²SCAN can choose the wrong magnetic order, or give one to a crystal that really has none."], "caution": "Some of these results are doubtful; see the notes after them.", "structure": {"cell": {"a": 5.81, "b": 5.692, "c": 9.969, "beta": 125.49}, "sites": [["Mg", "2a", 0, 0, 0], ["Ac", "4e", 0.2549, 0.0358, 0.751], ["Nb", "2d", 0.5, 0, 0.5], ["O", "4e", 0.1824, -0.0003, 0.2521], ["O", "4e", 0.2489, 0.711, 0.0317], ["O", "4e", 0.3232, 0.2208, 0.0419]], "relaxed_in": "r²SCAN", "before_relaxation": {"source": "a calculated one from the Alexandria database", "space_group": "P2_1/c", "cell": {"a": 5.836, "b": 5.78, "c": 10.034, "beta": 125.41}, "sites": [["Mg", "2a", 0, 0, 0], ["Ac", "4e", 0.2567, 0.0437, 0.7511], ["Nb", "2d", 0.5, 0, 0.5], ["O", "4e", 0.1759, 0.006, 0.2516], ["O", "4e", 0.247, 0.706, 0.035], ["O", "4e", 0.332, 0.2153, 0.0451]]}}, "values": {"formation_energy_eV_per_atom": -3.326, "energy_above_hull_meV_per_atom": 25, "cohesive_energy_eV_per_atom": 6.55, "band_gap_eV": 0.57, "gap_is_direct": false, "least_direct_gap_eV": 0.64, "density_g_per_cm3": 8.26, "volume_Å3_per_atom": 13.42, "magnetic_order": "ferromagnetic", "kind_of_order_is_decided_in_this_method": false, "net_moment_μB_per_formula_unit": 1.0, "formation_energy_with_spin_orbit_eV_per_atom": -3.322, "band_gap_with_spin_orbit_eV": 0.57, "dimensions_of_bonding": 3, "is_polar": false, "nearest_neighbours_Å": {"Nb–O": 2.05, "Mg–O": 2.08, "Ac–O": 2.53}, "neighbours": {"Mg": "6 O (2 at 2.08 and 4 at 2.09 Å) [MgO₆ octahedron]", "Ac": "9 O at 2.53 to 3.08 Å [2 more O at 3.29 to 3.37 Å]", "Nb": "6 O (4 at 2.05 and 2 at 2.06 Å) [NbO₆ octahedron, angles 86 to 94°]", "O1": "1 Nb at 2.05 Å, 1 Mg at 2.08 Å and 3 Ac (1 at 2.53, 1 at 2.68 and 1 at 3.08 Å)", "O2": "1 Nb at 2.05 Å, 1 Mg at 2.09 Å and 3 Ac (1 at 2.58, 1 at 2.80 and 1 at 2.82 Å)", "O3": "1 Nb at 2.06 Å, 1 Mg at 2.09 Å and 3 Ac (1 at 2.56, 1 at 2.72 and 1 at 2.89 Å)"}, "shortest_distances_of_other_pairs_Å": {"Ac–Nb": 3.33, "Mg–Ac": 3.34}, "lowest_mixture_of_other_formulas": [{"formula": "Ac3Mg2NbO9", "space_group": "P-3c1", "share_of_atoms": 0.75, "formation_energy_eV_per_atom": -3.403, "structure_is_from": "our own calculations"}, {"formula": "AcNbO4", "space_group": "I4_1/a", "share_of_atoms": 0.12, "formation_energy_eV_per_atom": -3.424, "structure_is_by_analogy": true}, {"formula": "Ac3NbO7", "space_group": "Cmcm", "share_of_atoms": 0.11, "formation_energy_eV_per_atom": -3.528, "structure_is_by_analogy": true}, {"formula": "Nb", "share_of_atoms": 0.02}], "energy_above_that_mixture_meV_per_atom": 25}, "notes_on_the_results": {"notes": ["The magnetic order is undecided, since the lowest states are too close to rank with confidence.", "The gap depends on the order: in r²SCAN and on the same k-points, another state, with opposed spins and no net moment, has a gap that is 0.13 eV wider.", "The band gap is indirect, from a point near k = (0.14, 0.26, −0.11) to Γ. Both edges of the gap belong to the majority spin. The least direct gap within one spin lies at Γ. Here k is in the reciprocal axes of the conventional cell.", "Without a U, the gap in r²SCAN of a compound with moments on an open d shell can be several times too narrow."]}, "run_times": {"relaxation_and_ground_state": ["The learned potential PET-MAD, first guess at the structure, which DFT may not use (20 atoms): 8 s on 4 vCPUs (AMD EPYC).", "r²SCAN single point, 2 runs (20 atoms): 26 s (72 k-points, light settings) and 49 s (36 k-points, spin-polarised) on 4 vCPUs (Intel Xeon).", "r²SCAN single point, 16 runs (spin-polarised): from 14 s (20 atoms, 72 k-points, light settings) to 1.9 min (40 atoms, 80 k-points) on 16 vCPUs, summing to 14 min.", "r²SCAN relaxation (20 atoms, 72 k-points, spin-polarised, 9 steps): 3.1 min on 16 vCPUs (Intel Xeon).", "r²SCAN single point with band energies, 3 runs (20 atoms, spin-polarised): from 42 s (48 k-points, bands at 17 k-points) to 3.0 min (160 k-points, bands at 20 k-points) on 16 vCPUs, summing to 4.4 min.", "r²SCAN+SOC single point with band energies (20 atoms, 48 k-points, bands at 17 k-points): 3.1 min on 16 vCPUs (Intel Xeon).", "Together these used 6.6 vCPU-hours."]}}